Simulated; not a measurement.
{"material": "amorphous SiO₂/largely crystalline HfO₂ with an oxide layer of 50% Lu and 50% Y", "family": "dipole layers between amorphous silica and largely crystalline hafnia", "design": {"dopant": "Lu", "codopant": "Y", "share": 50}, "added_cations_1e14_per_cm2": {"Lu": 3.63, "Y": 3.63}, "method": "Learned potentials made this structure. NEP89 quenched the two films, and PET-MAD relaxed them, and then, with every mass set to 25 u, melted the middle of the stack at 5000 K, held it at 3200 K for 4.5 ps, cooled it to 1400 K in 9 ps and then to 100 K, and relaxed it. r²SCAN at 500 eV (PAW, Γ point, dipole correction) then relaxed it for up to 12 steps, towards 0.12 eV/Å. Atoms tagged 0 stayed where the potentials put them, and those tagged 2 moved as one body. The undoped stacks' and crystalline oxides' values were calculated beforehand in the DFT code, with the same PAW files. A threshold shift is the vacuum step of a blank, which is the same stack with a layer of HfO₂, less this stack's.", "check_against_measurements": "This method missed its check: for six elements, differences between mean shifts were 0.32 V off, where 0.25 was allowed and predicting no change gives 0.44. That supports a large change's direction, and not its size. The other quantities are unchecked. No measured shift was compared for Lu. Measured with Y alone, in other stacks: −0.14 V for 0.1 nm of its oxide, and −0.22 V for 0.7 nm (Zheng et al., IEEE Transactions on Electron Devices, 2022).", "limits": "There is no silicon channel, gate metal or fixed charge, and the layer was put at the interface by hand. The potentials have no explicit long-range electrostatics. PET-MAD's energies favour large dipoles more than r²SCAN's do, so it probably exaggerates differences between layers. The slab's free faces can set its gap. The melt's height is fixed by an assumed volume for each oxide, which the added thickness mostly repeats.", "note": "This is one small glass. Its step scatters from glass to glass by 0.6 to 1.2 V, depending on the layer, so only the mean of many is a prediction. A state's shares are as the DFT code divides it among the atoms, and another division would give other shares.", "zero_of_the_shifts": "The blank only adds HfO₂ to HfO₂, which should shift nothing, yet its vacuum step lies 0.26 ± 0.05 V from that of the stack with no layer, for an unknown cause. So the zero of these shifts is unsure by about that much, and those from the blank were mostly more negative than the measured ones.", "threshold_shift_of_all_cells_V": {"mean": -0.373, "standard_error": 0.077, "cells": 128, "mean_from_the_stack_with_no_layer": -0.108}, "r2SCAN": {"vacuum_step_hafnia_less_silica_eV": 0.634, "slab_gap_eV": 3.22, "highest_filled_state_shares": {"O": 0.93, "Si": 0.0, "Hf": 0.06, "Y": 0.01, "Lu": 0.0}, "lowest_empty_state_shares": {"O": 0.7, "Si": 0.27, "Hf": 0.0, "Y": 0.02, "Lu": 0.0}, "threshold_shift_V": -1.181, "largest_force_left_eV_per_angstrom": 0.11, "dopants": {"Lu": {"effective_coordination_number": 5.36, "oxygen_bond_angstrom": 2.203, "share_of_its_oxygens_on_Si": 0.55, "share_of_its_oxygens_on_Hf": 0.59}, "Y": {"effective_coordination_number": 5.3, "oxygen_bond_angstrom": 2.232, "share_of_its_oxygens_on_Si": 0.35, "share_of_its_oxygens_on_Hf": 0.7}}, "Si_O_Si_bridges": 39, "oxygens_on_one_Si": 17, "O_O_bonds": 0}, "structure_from_the_learned_potentials": {"cell_angstrom": [10.5, 10.5, 29.0], "elements": "O O Si Si O O O O O Si O O O Si Si Si O O Si O Si O O Si O Si O Si O O O O O O O Si Si O Si O Si Si Si O O O Si Si O Si O O O O Si O O Si O O O O O O Si O O O O O Si O Hf O O O O Hf Hf Hf O O O O O Hf O Hf O Hf O O O O Hf Hf O O Hf O O O Hf Hf Hf O O O O Hf O O Hf O O Hf Hf O O O O O O O O Hf O Hf O O O O Hf O O O Hf Hf O Hf O O Hf O O O Y O O Y Y O O Y Lu O O Lu Lu Lu O O O O", "tags": "01011100010100111110101100111011011000000010000101000001101110110101001122121222111121212111222212121112122211222112112212211112111212212221121211111111111111111111", "positions_angstrom": [[4.548, 9.423, 6.37], [9.862, 3.427, 9.53], [1.286, 8.733, 8.98], [0.72, 2.397, 9.944], [6.89, 8.298, 12.34], [3.726, 0.324, 10.46], [8.358, 1.677, 8.541], [8.595, 7.397, 7.834], [8.01, 4.345, 7.646], [4.322, 6.618, 10.361], [7.079, 8.586, 5.881], [0.474, 1.568, 11.233], [4.397, 6.359, 8.758], [4.321, 5.8, 7.261], [3.912, 10.192, 16.178], [8.727, 1.008, 15.013], [8.858, 8.056, 10.564], [4.861, 6.882, 13.627], [8.377, 6.51, 14.463], [0.946, 1.65, 8.523], [9.349, 7.173, 9.304], [2.76, 8.645, 8.292], [5.978, 1.412, 9.836], [6.124, 6.887, 12.645], [8.089, 6.135, 5.655], [7.242, 4.876, 6.301], [4.215, 9.337, 17.573], [4.324, 1.681, 9.841], [9.701, 2.142, 15.69], [6.336, 0.711, 5.399], [3.843, 8.13, 10.767], [5.713, 6.324, 11.151], [6.229, 2.314, 7.438], [2.605, 9.659, 12.633], [4.232, 2.917, 10.932], [0.662, 1.818, 6.912], [0.393, 9.435, 6.305], [3.767, 2.085, 8.373], [6.037, 2.273, 5.84], [2.039, 2.406, 6.336], [8.977, 3.139, 8.11], [6.831, 1.205, 8.439], [3.0, 9.49, 11.102], [0.237, 0.528, 6.006], [6.647, 10.227, 7.818], [4.456, 2.57, 5.7], [3.451, 2.866, 6.955], [8.519, 8.514, 12.133], [1.895, 8.942, 5.863], [2.942, 3.988, 11.202], [9.952, 2.892, 6.827], [6.951, 3.549, 5.329], [3.434, 4.455, 7.237], [9.718, 8.455, 5.712], [8.378, 7.651, 6.247], [7.62, 0.551, 16.096], [1.9, 3.484, 10.074], [3.227, 8.516, 6.718], [7.781, 1.641, 13.844], [10.288, 4.783, 11.865], [2.41, 3.952, 12.708], [3.613, 6.975, 6.391], [3.27, 5.52, 10.88], [7.662, 6.898, 15.885], [6.135, 9.835, 6.32], [8.925, 5.688, 9.75], [0.512, 7.299, 9.156], [9.131, 9.957, 12.248], [0.296, 9.447, 7.918], [5.799, 5.492, 6.695], [9.156, 4.503, 10.806], [1.515, 9.447, 10.388], [1.549, 0.272, 22.141], [5.384, 9.026, 21.662], [6.612, 7.077, 19.977], [0.18, 0.276, 23.614], [6.876, 8.987, 18.136], [9.386, 2.022, 23.242], [1.548, 7.272, 22.14], [9.386, 9.021, 23.244], [6.098, 5.671, 17.907], [4.011, 1.317, 16.267], [1.423, 0.276, 20.015], [1.543, 1.362, 14.318], [5.429, 7.275, 23.62], [0.837, 0.701, 16.151], [8.241, 0.272, 23.67], [2.961, 7.658, 17.842], [2.661, 2.022, 21.858], [0.09, 5.711, 19.464], [9.336, 7.584, 19.156], [2.331, 9.776, 15.866], [0.181, 7.275, 23.615], [8.24, 3.773, 23.668], [4.133, 9.021, 23.245], [6.797, 7.272, 22.146], [5.2, 2.845, 13.855], [0.134, 5.528, 21.657], [7.371, 3.81, 18.175], [7.909, 2.023, 21.858], [1.218, 8.445, 17.873], [8.99, 2.623, 18.45], [4.956, 5.659, 19.614], [1.548, 3.772, 22.141], [0.215, 9.164, 19.446], [8.24, 7.272, 23.671], [5.429, 0.274, 23.619], [7.91, 5.523, 21.857], [9.91, 10.395, 14.772], [5.282, 9.278, 19.473], [7.911, 9.022, 21.858], [5.429, 3.774, 23.62], [4.133, 5.522, 23.246], [3.934, 4.044, 16.285], [0.971, 3.78, 19.924], [4.134, 2.021, 23.247], [5.087, 1.943, 19.648], [10.262, 0.106, 17.768], [0.134, 9.027, 21.658], [5.383, 5.527, 21.663], [1.265, 7.224, 20.061], [0.18, 3.774, 23.613], [2.988, 3.773, 23.668], [3.911, 3.536, 19.307], [6.576, 0.351, 20.066], [0.174, 1.774, 19.451], [4.15, 7.618, 19.576], [6.798, 0.271, 22.147], [6.271, 2.017, 17.991], [8.831, 5.27, 18.243], [4.06, 0.338, 19.617], [2.989, 0.272, 23.669], [0.837, 5.245, 13.573], [0.134, 2.027, 21.656], [2.662, 9.023, 21.854], [1.297, 2.314, 17.5], [9.385, 5.522, 23.243], [6.797, 3.773, 22.146], [5.382, 2.028, 21.662], [2.612, 3.958, 17.806], [3.278, 5.735, 18.469], [2.988, 7.272, 23.668], [7.651, 7.156, 18.185], [2.661, 5.523, 21.856], [0.934, 5.202, 17.71], [6.439, 3.887, 19.99], [6.57, 2.416, 12.303], [3.7, 7.03, 16.09], [9.551, 5.41, 14.737], [8.0, 0.437, 18.309], [3.064, 2.832, 14.579], [7.025, 3.864, 16.186], [7.843, 3.744, 11.25], [5.428, 5.644, 15.685], [10.075, 4.083, 16.435], [4.756, 9.671, 14.934], [7.129, 5.883, 13.525], [3.269, 8.17, 14.28], [0.563, 0.16, 12.816], [6.046, 2.0, 15.714], [9.078, 7.543, 13.376], [9.364, 0.26, 19.99], [1.663, 6.92, 13.613], [1.343, 4.182, 15.184]]}, "structure_after_r2SCAN": {"cell_angstrom": [10.5, 10.5, 29.0], "elements": "O O Si Si O O O O O Si O O O Si Si Si O O Si O Si O O Si O Si O Si O O O O O O O Si Si O Si O Si Si Si O O O Si Si O Si O O O O Si O O Si O O O O O O Si O O O O O Si O Hf O O O O Hf Hf Hf O O O O O Hf O Hf O Hf O O O O Hf Hf O O Hf O O O Hf Hf Hf O O O O Hf O O Hf O O Hf Hf O O O O O O O O Hf O Hf O O O O Hf O O O Hf Hf O Hf O O Hf O O O Y O O Y Y O O Y Lu O O Lu Lu Lu O O O O", "tags": "01011100010100111110101100111011011000000010000101000001101110110101001122121222111121212111222212121112122211222112112212211112111212212221121211111111111111111111", "positions_angstrom": [[4.548, 9.423, 6.37], [9.882, 3.485, 9.484], [1.286, 8.733, 8.98], [0.776, 2.517, 9.889], [6.976, 8.522, 12.205], [3.75, 0.286, 10.328], [8.358, 1.677, 8.541], [8.595, 7.397, 7.834], [8.01, 4.345, 7.646], [4.406, 6.669, 10.347], [7.079, 8.586, 5.881], [0.634, 1.724, 11.212], [4.397, 6.359, 8.758], [4.321, 5.8, 7.261], [4.192, 10.32, 15.764], [8.915, 1.253, 14.898], [8.906, 8.257, 10.448], [4.972, 7.0, 13.442], [8.538, 6.802, 14.305], [0.946, 1.65, 8.523], [9.354, 7.233, 9.299], [2.76, 8.645, 8.292], [5.987, 1.411, 9.825], [6.266, 7.084, 12.504], [8.089, 6.135, 5.655], [7.242, 4.876, 6.301], [4.408, 9.573, 17.233], [4.333, 1.672, 9.818], [9.908, 2.384, 15.483], [6.336, 0.711, 5.399], [3.836, 8.149, 10.748], [5.868, 6.507, 11.013], [6.229, 2.314, 7.438], [2.647, 9.803, 12.547], [4.197, 2.892, 10.884], [0.662, 1.818, 6.912], [0.393, 9.435, 6.305], [3.767, 2.085, 8.373], [6.037, 2.273, 5.84], [2.039, 2.406, 6.336], [8.977, 3.139, 8.11], [6.831, 1.205, 8.439], [3.005, 9.519, 11.034], [0.237, 0.528, 6.006], [6.647, 10.227, 7.818], [4.456, 2.57, 5.7], [3.451, 2.866, 6.955], [8.6, 8.768, 12.005], [1.895, 8.942, 5.863], [2.975, 4.019, 11.115], [9.952, 2.892, 6.827], [6.951, 3.549, 5.329], [3.434, 4.455, 7.237], [9.718, 8.455, 5.712], [8.378, 7.651, 6.247], [7.718, 0.916, 15.924], [1.927, 3.65, 9.93], [3.227, 8.516, 6.718], [8.031, 1.867, 13.667], [10.248, 4.757, 11.847], [2.385, 3.958, 12.588], [3.613, 6.975, 6.391], [3.45, 5.521, 10.913], [7.846, 7.305, 15.686], [6.135, 9.835, 6.32], [8.903, 5.782, 9.792], [0.512, 7.299, 9.156], [9.174, 10.229, 12.088], [0.296, 9.447, 7.918], [5.799, 5.492, 6.695], [9.129, 4.541, 10.772], [1.506, 9.472, 10.365], [1.645, 0.799, 21.825], [5.48, 9.553, 21.346], [6.689, 7.601, 19.662], [0.277, 0.803, 23.298], [7.019, 9.482, 17.868], [9.482, 2.549, 22.926], [1.644, 7.799, 21.824], [9.482, 9.547, 22.928], [6.18, 6.131, 17.633], [4.299, 1.438, 15.862], [1.517, 0.813, 19.722], [1.659, 1.521, 14.281], [5.525, 7.802, 23.304], [1.074, 0.733, 16.129], [8.337, 0.799, 23.354], [2.972, 8.104, 17.639], [2.757, 2.549, 21.542], [0.174, 6.229, 19.147], [9.486, 8.116, 18.767], [2.609, 9.913, 15.433], [0.278, 7.802, 23.299], [8.337, 4.3, 23.352], [4.229, 9.548, 22.929], [6.894, 7.799, 21.83], [5.318, 2.995, 13.62], [0.23, 6.055, 21.341], [7.45, 4.324, 17.935], [8.005, 2.549, 21.542], [1.45, 9.426, 17.534], [9.119, 3.155, 18.124], [5.019, 6.118, 19.331], [1.644, 4.299, 21.825], [0.258, 9.738, 19.18], [8.336, 7.798, 23.355], [5.525, 0.801, 23.303], [8.006, 6.05, 21.541], [10.038, 10.548, 14.74], [5.399, 9.702, 19.155], [8.008, 9.548, 21.542], [5.526, 4.301, 23.304], [4.229, 6.048, 22.93], [4.123, 4.28, 16.085], [1.091, 4.297, 19.595], [4.23, 2.548, 22.931], [5.126, 2.383, 19.35], [10.193, 0.602, 17.585], [0.23, 9.553, 21.342], [5.479, 6.054, 21.347], [1.402, 7.786, 19.603], [0.277, 4.3, 23.297], [3.084, 4.3, 23.352], [3.978, 3.977, 19.003], [6.618, 0.838, 19.778], [0.273, 2.304, 19.18], [4.21, 8.071, 19.305], [6.894, 0.798, 21.831], [6.369, 2.53, 17.739], [8.894, 5.764, 18.091], [4.151, 0.761, 19.171], [3.085, 0.799, 23.353], [0.93, 5.331, 13.438], [0.23, 2.554, 21.34], [2.758, 9.549, 21.538], [1.491, 2.612, 17.31], [9.481, 6.049, 22.927], [6.893, 4.3, 21.83], [5.478, 2.554, 21.346], [2.654, 4.41, 17.526], [3.302, 6.163, 18.265], [3.084, 7.799, 23.352], [7.762, 7.649, 17.883], [2.757, 6.049, 21.54], [0.974, 5.681, 17.402], [6.502, 4.399, 19.71], [6.678, 2.351, 12.172], [3.67, 7.256, 15.932], [9.69, 5.687, 14.598], [8.061, 0.959, 18.115], [3.191, 2.976, 14.47], [7.208, 4.325, 15.929], [7.798, 3.75, 11.058], [5.488, 5.95, 15.496], [10.144, 4.309, 16.271], [5.008, 9.656, 14.577], [7.314, 6.142, 13.371], [3.329, 8.266, 14.065], [0.658, 0.332, 12.812], [6.238, 2.425, 15.515], [9.23, 7.828, 13.216], [9.443, 0.808, 19.801], [1.795, 6.977, 13.289], [1.511, 4.41, 15.103]]}, "run_times": ["melt and quench of 2 cells with the learned potential PET-MAD, 64 runs (164 atoms): 2,047 to 5,212 s each on 4 vCPUs (AMD EPYC, Intel Xeon).", "r²SCAN relaxation, 128 runs (164 atoms): 135 to 1,045 s each on 16 vCPUs (AMD EPYC, Intel Xeon).", "HSE06 single point, 4 runs (164 atoms): 810 to 1,024 s each on 16 vCPUs (Intel Xeon)."]}